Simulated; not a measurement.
{"material": "amorphous SiO₂/largely crystalline HfO₂ with an oxide layer of 75% Al and 25% V", "family": "dipole layers between amorphous silica and largely crystalline hafnia", "design": {"dopant": "V", "codopant": "Al", "share": 75}, "added_cations_1e14_per_cm2": {"Al": 5.44, "V": 1.81}, "method": "Learned potentials made this structure. NEP89 quenched the two films, and PET-MAD relaxed them, and then, with every mass set to 25 u, melted the middle of the stack at 5000 K, held it at 3200 K for 4.5 ps, cooled it to 1400 K in 9 ps and then to 100 K, and relaxed it. r²SCAN at 500 eV (PAW, Γ point, dipole correction) then relaxed it for up to 12 steps, towards 0.12 eV/Å. Atoms tagged 0 stayed where the potentials put them, and those tagged 2 moved as one body. The undoped stacks' and crystalline oxides' values were calculated beforehand in the DFT code, with the same PAW files. A threshold shift is the vacuum step of a blank, which is the same stack with a layer of HfO₂, less this stack's.", "check_against_measurements": "This method missed its check: for six elements, differences between mean shifts were 0.32 V off, where 0.25 was allowed and predicting no change gives 0.44. That supports a large change's direction, and not its size. The other quantities are unchecked. Measured with Al alone, in other stacks: +40 mV for each 10¹⁴/cm² (Suarez-Segovia et al., IEEE Electron Device Letters), and +0.12 V for 0.56 nm of its oxide (Zheng et al., IEEE Transactions on Electron Devices, 2022). No measured shift was compared for V.", "limits": "There is no silicon channel, gate metal or fixed charge, and the layer was put at the interface by hand. The potentials have no explicit long-range electrostatics. PET-MAD's energies favour large dipoles more than r²SCAN's do, so it probably exaggerates differences between layers. The slab's free faces can set its gap. The melt's height is fixed by an assumed volume for each oxide, which the added thickness mostly repeats.", "note": "This is one small glass. Its step scatters from glass to glass by 0.6 to 1.2 V, depending on the layer, so only the mean of many is a prediction. A state's shares are as the DFT code divides it among the atoms, and another division would give other shares.", "zero_of_the_shifts": "The blank only adds HfO₂ to HfO₂, which should shift nothing, yet its vacuum step lies 0.26 ± 0.05 V from that of the stack with no layer, for an unknown cause. So the zero of these shifts is unsure by about that much, and those from the blank were mostly more negative than the measured ones.", "threshold_shift_of_all_cells_V": {"mean": 0.284, "standard_error": 0.077, "cells": 127, "mean_from_the_stack_with_no_layer": 0.555}, "r2SCAN": {"vacuum_step_hafnia_less_silica_eV": -3.19, "slab_gap_eV": 1.664, "highest_filled_state_shares": {"Si": 0.03, "O": 0.95, "Hf": 0.01, "Al": 0.01, "V": 0.0}, "lowest_empty_state_shares": {"Si": 0.02, "O": 0.25, "Hf": 0.0, "Al": 0.01, "V": 0.73}, "threshold_shift_V": 0.885, "largest_force_left_eV_per_angstrom": 0.113, "dopants": {"Al": {"effective_coordination_number": 4.25, "oxygen_bond_angstrom": 1.809, "share_of_its_oxygens_on_Si": 0.52, "share_of_its_oxygens_on_Hf": 0.48}, "V": {"effective_coordination_number": 4.03, "oxygen_bond_angstrom": 1.74, "share_of_its_oxygens_on_Si": 0.5, "share_of_its_oxygens_on_Hf": 0.38}}, "Si_O_Si_bridges": 38, "oxygens_on_one_Si": 20, "O_O_bonds": 0}, "structure_from_the_learned_potentials": {"cell_angstrom": [10.5, 10.5, 29.0], "elements": "Si O Si Si Si O O Si O O Si O O O O O Si O Si O O O O Si O Si Si O O O O Si O O O Si Si Si O O O Si Si Si Si O Si O O O O O O Si O O Si O O O O O O O O O Si O O Si O O Hf Hf O O O O Hf O Hf O O O O O O O Hf O O O O Hf Hf O O O Hf Hf O O Hf Hf O O O Hf O O O O O O O Hf Hf O Hf O O O O O O O O Hf O Hf O Hf Hf O O Hf O Hf O Hf O Hf Hf O O O Al Al O O O V O O O O O Al O Al V O Al O Al O", "tags": "0001010000011000011101010110001101000011101101101010110000110100111010112122212111221112112122221221222122112211222122111122111212112112212211111111111111111111111111", "positions_angstrom": [[4.517, 4.554, 6.284], [3.075, 4.313, 6.978], [4.161, 9.939, 6.301], [6.871, 7.982, 15.026], [8.043, 7.101, 6.367], [4.21, 0.366, 10.327], [4.951, 3.144, 5.628], [3.866, 0.668, 8.782], [1.1, 3.578, 8.644], [8.564, 9.489, 8.733], [5.426, 1.963, 6.645], [9.804, 10.371, 10.939], [10.462, 1.891, 12.454], [9.339, 2.092, 8.373], [1.422, 2.11, 6.537], [8.844, 5.83, 5.77], [1.598, 0.598, 7.118], [8.045, 7.734, 13.991], [3.47, 0.534, 11.766], [10.491, 8.09, 9.984], [9.036, 8.365, 6.429], [6.622, 6.13, 12.131], [6.899, 2.22, 7.21], [9.314, 4.326, 14.611], [2.257, 0.732, 8.596], [5.305, 6.17, 11.261], [9.15, 9.051, 10.205], [7.51, 6.721, 7.865], [4.508, 1.939, 7.999], [8.569, 0.456, 6.476], [1.643, 6.074, 10.69], [0.568, 7.198, 11.198], [5.689, 4.797, 7.391], [0.046, 8.446, 15.988], [2.621, 10.382, 6.082], [6.006, 6.187, 8.163], [9.541, 4.578, 6.486], [8.461, 1.982, 6.991], [2.973, 3.291, 14.153], [5.484, 3.776, 13.73], [8.058, 8.33, 11.108], [9.264, 9.726, 7.266], [4.393, 2.632, 13.669], [2.76, 3.882, 15.631], [1.624, 3.633, 7.091], [1.888, 0.508, 11.448], [0.378, 0.409, 12.001], [5.227, 0.574, 5.83], [5.695, 6.215, 9.713], [0.638, 4.596, 6.227], [4.13, 5.006, 11.306], [5.017, 7.252, 7.443], [0.417, 9.966, 13.351], [2.557, 5.136, 11.662], [9.304, 4.631, 8.12], [4.519, 5.859, 5.293], [5.155, 7.275, 5.816], [0.322, 10.137, 7.31], [0.424, 5.771, 19.244], [3.7, 9.915, 12.965], [6.736, 7.377, 5.432], [5.587, 4.767, 18.822], [4.384, 8.617, 5.395], [4.37, 9.854, 7.941], [10.379, 4.297, 13.36], [9.883, 3.631, 10.616], [0.206, 3.427, 12.044], [8.979, 3.137, 5.969], [9.884, 6.663, 12.105], [10.008, 3.449, 9.005], [4.081, 1.948, 12.25], [8.98, 2.754, 14.898], [3.616, 2.911, 22.186], [0.014, 4.112, 17.675], [8.86, 1.5, 21.701], [3.618, 1.539, 23.661], [1.869, 4.029, 21.884], [3.609, 7.91, 20.056], [0.118, 2.914, 22.182], [7.181, 2.507, 19.961], [5.57, 0.846, 19.768], [1.766, 3.11, 18.433], [5.365, 1.5, 21.7], [3.614, 6.798, 23.632], [1.919, 0.155, 17.911], [7.418, 10.432, 19.959], [9.387, 8.121, 18.829], [1.871, 9.286, 21.872], [5.059, 6.644, 19.326], [5.195, 2.137, 18.264], [7.117, 4.359, 23.705], [3.234, 5.538, 19.3], [3.613, 4.356, 23.707], [0.12, 8.169, 22.153], [5.365, 5.507, 23.27], [8.865, 4.026, 21.89], [3.367, 5.351, 15.972], [3.623, 9.595, 23.691], [8.87, 0.244, 23.278], [0.269, 9.479, 17.838], [5.365, 4.027, 21.895], [0.119, 4.359, 23.699], [7.12, 8.165, 22.157], [3.731, 3.723, 18.523], [0.116, 6.799, 23.624], [5.362, 6.754, 21.678], [3.582, 0.192, 19.77], [9.007, 6.362, 19.596], [5.374, 9.283, 21.875], [1.869, 6.758, 21.674], [8.821, 10.452, 17.803], [8.456, 4.868, 18.545], [7.114, 1.541, 23.662], [0.121, 9.596, 23.691], [0.119, 1.54, 23.652], [8.969, 1.305, 19.586], [3.621, 8.166, 22.154], [7.114, 6.799, 23.633], [6.997, 3.494, 17.93], [4.441, 7.435, 17.526], [9.096, 2.539, 17.777], [7.319, 8.161, 16.599], [8.861, 6.755, 21.675], [7.123, 9.596, 23.696], [9.643, 4.955, 16.088], [3.565, 2.684, 20.166], [0.133, 0.081, 19.677], [1.868, 5.507, 23.263], [5.825, 6.597, 15.047], [7.114, 2.913, 22.188], [0.006, 2.616, 20.123], [7.469, 8.993, 18.359], [8.866, 5.507, 23.265], [1.69, 8.128, 18.507], [7.034, 7.374, 19.699], [5.372, 0.245, 23.279], [1.873, 1.502, 21.699], [8.606, 1.297, 16.059], [8.869, 9.284, 21.873], [1.872, 0.245, 23.277], [3.468, 8.085, 14.719], [1.785, 1.42, 19.579], [3.498, 9.343, 18.231], [5.535, 9.593, 18.634], [4.77, 1.342, 14.644], [8.035, 5.065, 14.003], [4.414, 9.977, 14.664], [4.93, 1.505, 16.466], [6.748, 1.578, 16.598], [1.258, 3.792, 16.119], [0.136, 0.445, 16.015], [3.114, 7.748, 12.952], [5.929, 9.198, 14.63], [8.56, 10.186, 14.825], [3.731, 2.914, 16.575], [1.784, 3.74, 11.735], [1.682, 8.165, 12.094], [1.991, 6.732, 19.628], [4.139, 10.333, 16.468], [8.155, 7.068, 12.378], [10.175, 9.711, 14.911], [2.683, 6.067, 13.085], [6.448, 4.893, 14.643], [6.524, 4.274, 16.285], [4.23, 6.839, 15.847], [4.408, 7.494, 11.834]]}, "structure_after_r2SCAN": {"cell_angstrom": [10.5, 10.5, 29.0], "elements": "Si O Si Si Si O O Si O O Si O O O O O Si O Si O O O O Si O Si Si O O O O Si O O O Si Si Si O O O Si Si Si Si O Si O O O O O O Si O O Si O O O O O O O O O Si O O Si O O Hf Hf O O O O Hf O Hf O O O O O O O Hf O O O O Hf Hf O O O Hf Hf O O Hf Hf O O O Hf O O O O O O O Hf Hf O Hf O O O O O O O O Hf O Hf O Hf Hf O O Hf O Hf O Hf O Hf Hf O O O Al Al O O O V O O O O O Al O Al V O Al O Al O", "tags": "0001010000011000011101010110001101000011101101101010110000110100111010112122212111221112112122221221222122112211222122111122111212112112212211111111111111111111111111", "positions_angstrom": [[4.517, 4.554, 6.284], [3.075, 4.313, 6.978], [4.161, 9.939, 6.301], [6.757, 8.049, 14.897], [8.043, 7.101, 6.367], [4.197, 0.325, 10.316], [4.951, 3.144, 5.628], [3.866, 0.668, 8.782], [1.1, 3.578, 8.644], [8.564, 9.489, 8.733], [5.426, 1.963, 6.645], [9.723, 10.353, 10.937], [10.435, 1.887, 12.456], [9.339, 2.092, 8.373], [1.422, 2.11, 6.537], [8.844, 5.83, 5.77], [1.598, 0.598, 7.118], [8.016, 7.826, 13.945], [3.384, 0.545, 11.692], [10.412, 8.063, 9.939], [9.036, 8.365, 6.429], [6.504, 6.168, 12.178], [6.899, 2.22, 7.21], [9.24, 4.378, 14.513], [2.257, 0.732, 8.596], [5.236, 6.199, 11.23], [9.086, 9.027, 10.196], [7.51, 6.721, 7.865], [4.508, 1.939, 7.999], [8.569, 0.456, 6.476], [1.566, 6.067, 10.631], [0.5, 7.188, 11.148], [5.689, 4.797, 7.391], [-0.293, 8.387, 15.875], [2.621, 10.382, 6.082], [6.006, 6.187, 8.163], [9.541, 4.578, 6.486], [8.461, 1.982, 6.991], [2.884, 3.351, 14.026], [5.42, 3.783, 13.623], [8.002, 8.29, 11.094], [9.264, 9.726, 7.266], [4.3, 2.666, 13.558], [2.655, 3.965, 15.487], [1.624, 3.633, 7.091], [1.804, 0.506, 11.381], [0.308, 0.404, 11.967], [5.227, 0.574, 5.83], [5.714, 6.212, 9.716], [0.638, 4.596, 6.227], [4.069, 5.032, 11.256], [5.017, 7.252, 7.443], [0.306, 9.93, 13.308], [2.496, 5.157, 11.608], [9.304, 4.631, 8.12], [4.519, 5.859, 5.293], [5.155, 7.275, 5.816], [0.322, 10.137, 7.31], [0.223, 5.775, 19.092], [3.588, 9.916, 12.877], [6.736, 7.377, 5.432], [5.37, 4.745, 18.646], [4.384, 8.617, 5.395], [4.37, 9.854, 7.941], [10.363, 4.31, 13.325], [9.847, 3.625, 10.612], [0.182, 3.419, 12.018], [8.979, 3.137, 5.969], [9.846, 6.667, 12.105], [10.008, 3.449, 9.005], [3.971, 1.974, 12.151], [8.839, 2.819, 14.784], [3.392, 2.851, 22.031], [-0.141, 4.13, 17.571], [8.635, 1.44, 21.546], [3.394, 1.478, 23.505], [1.644, 3.969, 21.729], [3.377, 7.858, 19.898], [-0.107, 2.854, 22.026], [6.965, 2.495, 19.802], [5.347, 0.839, 19.611], [1.571, 3.031, 18.298], [5.14, 1.44, 21.545], [3.39, 6.738, 23.476], [1.711, 0.123, 17.735], [7.202, 10.43, 19.833], [9.181, 8.123, 18.696], [1.647, 9.225, 21.717], [4.855, 6.606, 19.168], [4.987, 2.11, 18.11], [6.892, 4.299, 23.55], [3.018, 5.51, 19.12], [3.389, 4.296, 23.551], [-0.105, 8.108, 21.997], [5.14, 5.447, 23.115], [8.641, 3.966, 21.734], [3.295, 5.409, 15.798], [3.398, 9.534, 23.535], [8.645, 0.184, 23.123], [0.045, 9.458, 17.653], [5.14, 3.966, 21.739], [-0.106, 4.299, 23.544], [6.895, 8.105, 22.001], [3.519, 3.687, 18.383], [-0.109, 6.738, 23.469], [5.138, 6.694, 21.523], [3.358, 0.137, 19.624], [8.788, 6.357, 19.439], [5.149, 9.223, 21.72], [1.644, 6.698, 21.519], [8.585, 10.472, 17.661], [8.27, 4.846, 18.422], [6.889, 1.48, 23.506], [-0.104, 9.536, 23.535], [-0.106, 1.48, 23.496], [8.751, 1.3, 19.422], [3.396, 8.106, 21.999], [6.889, 6.739, 23.478], [6.814, 3.52, 17.735], [4.299, 7.44, 17.387], [8.939, 2.547, 17.629], [7.139, 8.203, 16.484], [8.636, 6.695, 21.52], [6.899, 9.535, 23.54], [9.52, 4.992, 16.001], [3.384, 2.624, 20.016], [-0.088, 0.056, 19.504], [1.644, 5.447, 23.108], [5.733, 6.665, 14.877], [6.89, 2.852, 22.032], [-0.211, 2.591, 19.978], [7.262, 9.008, 18.248], [8.642, 5.446, 23.11], [1.494, 8.101, 18.302], [6.822, 7.362, 19.577], [5.147, 0.184, 23.124], [1.648, 1.442, 21.544], [8.45, 1.336, 15.902], [8.644, 9.224, 21.718], [1.648, 0.184, 23.121], [3.361, 8.148, 14.632], [1.576, 1.348, 19.418], [3.298, 9.33, 18.061], [5.329, 9.597, 18.494], [4.626, 1.365, 14.528], [8.004, 5.158, 13.859], [4.28, 9.99, 14.558], [4.77, 1.531, 16.329], [6.589, 1.68, 16.449], [1.176, 3.912, 16.046], [-0.098, 0.357, 15.875], [3.04, 7.819, 12.843], [5.82, 9.258, 14.482], [8.328, 10.299, 14.606], [3.608, 2.97, 16.425], [1.748, 3.749, 11.688], [1.605, 8.2, 11.987], [1.795, 6.726, 19.439], [3.986, 10.361, 16.344], [8.104, 7.034, 12.364], [9.881, 9.631, 14.748], [2.621, 6.126, 13.001], [6.381, 4.975, 14.447], [6.459, 4.396, 16.116], [4.145, 6.885, 15.689], [4.321, 7.54, 11.72]]}, "run_times": ["melt and quench of 2 cells with the learned potential PET-MAD, 64 runs (166 atoms): 2,394 to 5,449 s each on 4 vCPUs (AMD EPYC, Intel Xeon).", "r²SCAN relaxation, 128 runs (166 atoms): 111 to 646 s each on 16 vCPUs (AMD EPYC, Intel Xeon).", "HSE06 single point, 4 runs (166 atoms): 408 to 1,117 s each on 16 vCPUs (AMD EPYC, Intel Xeon)."]}